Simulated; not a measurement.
{"formula": "Ag2TeS3", "space_group": "Cc", "property": "point defect", "of": {"defect": "N on S's site", "site": ["S", "4a", 0.2308, 0.2287, 0.1007]}, "method": {"name": "r²SCAN supercell at one k-point, searched from several starting structures in PBEsol, corrected for its size, and set against HSE06's band edges", "program": "VASP 6.6.1, with our DFT code for the band edges and the permittivity, and pydefect 0.10.1 for the correction", "known_error": "Twenty-four acceptors' levels were 0.26 eV from measured ones on average, and mostly too deep; formation energies were 0.5 eV off for Schottky and Frenkel pairs, nearly all in halides, and a like calculation of neutral oxygen vacancies was 0.8 eV off."}, "notes": ["N₂ is taken as no richer than at 1000 K and 1 bar, and all else is at 0 K.", "The remaining notes are on the crystal's structure and ground state.", "r²SCAN puts Cu's and Ag's filled d levels too high, so such a compound's gap is typically 0.6 to 1.1 eV too narrow, and can close."], "caution": "Some of these results are doubtful; see the notes after them.", "values": {"host_band_gap_eV": 2.27, "stable_charges": [2, 1, -1], "further_charges_may_be_stable": true, "transition_levels": [{"charges": "+2/+1", "above_valence_band_eV": 0.38, "below_conduction_band_eV": 1.89}, {"charges": "+1/-1", "above_valence_band_eV": 0.56, "below_conduction_band_eV": 1.71}], "formation_energy_with_fermi_level_at_valence_band_top_eV": {"+2": 3.03, "+1": 3.42, "0": 4.0, "-1": 4.53}, "formation_energy_with_fermi_level_in_mid_gap_eV": 3.39, "growth_for_these_energies": {"favours_the_defect": "most", "chemical_potentials_from_elements_at_0_K_eV": {"N": -1.03, "S": -0.08}, "in_equilibrium_with": ["N₂ gas at 1000 K and 1 bar", "elemental Te", "solid Ag₂S from the Materials Project"]}, "unpaired_electrons": {"+2": 1, "+1": 0, "-1": 0}}, "structure": {"cell": {"a": 6.832, "b": 11.562, "c": 7.987, "beta": 115.79}, "sites": [["Ag", "4a", 0, 0.0499, 0], ["Ag", "4a", 0.004, 0.2808, 0.455], ["Te", "4a", 0.0149, 0.3954, 0.9857], ["S", "4a", 0.2308, 0.2287, 0.1007], ["S", "4a", 0.2598, 0.4601, 0.6801], ["S", "4a", 0.281, 0.128, 0.6375]], "relaxed_in": "r²SCAN", "starting_structure": "a measured one from the Crystallography Open Database"}, "ground_state": {"method": "r²SCAN", "program": "our DFT code", "energy_above_hull_meV_per_atom": 0, "magnetic_order": "none"}, "notes_on_the_results": {"notes": ["Charges from +3 to −1 were calculated, in a supercell of 48 atoms whose images lie 11.4 Å apart. There, at one mean-value k-point, away from Γ, VASP relaxed 18 defect structures with PBEsol, and then, with r²SCAN, the best at each charge that the defect held. A relaxation stops, often at its first step in the second functional, once it is predicted to gain under 4 meV more in the first or 8 meV in the second, and that gain is counted. One that runs out of steps may have up to 50 meV left. The size correction (after Kumagai and Oba) uses a static permittivity of 10.0 to 14.6 by axis. Of three sites it is on the one that is lowest at a charge of −1, by 0.25 and 0.25 eV in PBEsol. Its other charges were started only there, and on another site its levels may differ.", "Aligned by the mean electrostatic potential, HSE06's valence-band top lies 0.47 eV below r²SCAN's, and its conduction-band bottom 0.22 eV above r²SCAN's, whose gap is 1.58 eV with the supercell's settings. These values leave out spin–orbit coupling, which narrows the ground state's gap by 0.04 eV. Unless it is said below, a deep level stays put while those edges move, so its depth changes by that edge's shift.", "The level (+1/−1) takes more than one electron at once, but there the charge 0 lies 0.02 eV higher, so near that a negative U isn't shown.", "At a charge of −1, it has 1 Te at 1.95 Å and 2 Ag at 2.27 to 2.35 Å, where S had 1 Te at 2.36 Å and 2 Ag at 2.51 to 2.60 Å, and lies 0.3 Å off the site. At a charge of +1, it has 1 S at 1.76 Å, 1 Te at 2.06 Å and 1 Ag at 2.33 Å, where S had 1 Te at 2.36 Å and 2 Ag at 2.51 to 2.60 Å (of which 1 Ag is now 4.18 Å away), and lies 1.0 Å off the site, and one S atom has moved 1.0 Å towards the defect's site. At a charge of +2, with one unpaired electron and 68% of the atoms' spin on one N and one S, it has 1 S at 1.66 Å, 1 Te at 2.15 Å and 1 Ag at 2.36 Å, where S had 1 Te at 2.36 Å and 2 Ag at 2.51 to 2.60 Å (of which 1 Ag is now 4.32 Å away), and lies 1.3 Å off the site, and one S atom has moved 0.9 Å towards the defect's site.", "The following capture's numbers are only for information, and aren't settled, since its level may in truth be shallow. At a charge of 0 the defect can capture an electron from the conduction-band bottom, which frees 1.74 eV. The atoms then rearrange, by 16.2 amu^½ Å in mass-weighted distance, and give 1.33 eV to phonons, so the emission peaks at 0.41 eV. Of that relaxation, 0.12 eV is the correction for the cell's size, mostly for the ions' polarisation beyond it. The motion and its forces are only those within the cell. An atom moves by 1.5 Å or more, so that distance is too long if a like site lies nearer. By the forces that set off that motion, the phonons' mean energy is 18 meV, and so the Huang–Rhys factor is 74. That makes the band 0.36 eV wide at half its height in the cold, and 0.63 eV at 300 K. The two states' parabolas cross 0.03 eV up, which is the classical barrier to capture without light. Any error in HSE06's gap passes into these energies. This capture is at the level (0/−1), 0.53 eV above the valence-band top and 1.74 eV below the conduction-band bottom. That isn't among the levels above, since the state at a charge of 0 misses being stable by 0.02 eV where it comes nearest. In that state, with one unpaired electron and 49% of the atoms' spin on one N, it has 1 S at 1.68 Å, 1 Te at 2.03 Å and 1 Ag at 2.32 Å, where S had 1 Te at 2.36 Å and 2 Ag at 2.51 to 2.60 Å (of which 1 Ag is now 3.96 Å away), and lies 1.5 Å off the site, and one Te atom has moved 1.1 Å off its site.", "At a charge of +3 at least one starting structure didn't settle, or rearranged the whole cell, and is left out.", "With the Fermi level at the valence-band top, the formation energy is 4.10 eV at a charge of +3. By these runs that charge is never stable, and in a larger cell the defect may not keep it.", "The level (+2/+1) lies inside r²SCAN's own valence band, and would leave the gap if it moved with that edge to HSE06's. Only the nearest neighbours are listed, so longer bonds may be left out."]}, "run_times": {"this_property": ["Our DFT code, r²SCAN single point (12 atoms, 36 k-points): 12 s on 4 vCPUs (Intel Xeon).", "Our DFT code, HSE06 single point with band energies (12 atoms, 36 k-points, bands at 3 k-points): 1.9 min on 16 vCPUs (Intel Xeon).", "Our DFT code, r²SCAN single point with band energies (12 atoms, 84 k-points, bands at 4 k-points): 25 s on 4 vCPUs (Intel Xeon).", "Our DFT code, r²SCAN DFPT Γ-point phonons, permittivity and Born charges with their ground state (12 atoms, 63 k-points, further k-points of its own for the field's response): 84 s on 16 vCPUs (AMD EPYC).", "pydefect, finite-size charge corrections, 21 runs: 2 to 3 s each on 4 vCPUs (AMD EPYC), summing to 61 s.", "Its runs, timed or not, include those on the perfect crystal, and any on an element, but not those behind its hull of competing phases."]}}